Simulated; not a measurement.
{"formula": "Ta5VMn4", "space_group": "P4/mmm", "property": "magnetic ground state among collinear orders", "method": {"name": "r²SCAN", "program": "dft", "known_error": "On metals of V to Ni other than oxides and halides in our tests, it told rightly whether a magnet has a net moment or is an antiferromagnet in 82 of 96, made strong magnets' net moments 14% too large on average, and gave moments to 13 of 22 that have no magnetic order. Its competing phases and elements may have used any of our builds. Put on one zero, their energies agreed within 0.13 meV per atom in nine of ten, but about one magnetic run in fifty ended in another state."}, "notes": ["The moments are spins alone, and a site's is that within a sphere whose radius is about 0.4 of its atom's shortest bond.", "A label such as Mn2 counts that element's sites, in the structure's order.", "The values with spin–orbit coupling rest on a further run, with no atom moved and the spins started along c. All the others leave it out.", "Plain r²SCAN's moments in the antiferromagnetic metals that we tested were about right where the measured ones are large, but 1 to 2 μB too high where those are about 2 μB or less. Plain r²SCAN also gives moments, small or large, to many metals that have no magnetic order."], "caution": "Some of these results are doubtful; see the notes after them.", "values": {"magnetic_order": "antiferromagnetic", "kind_of_order_is_decided_in_this_method": true, "net_moment_μB_per_formula_unit": 0.0, "site_moments_μB": {"V": [0.69, -0.69], "Mn2": [0.04, -0.04]}, "with_spin_orbit": {"sizes_of_spin_moments_μB": {"V": 0.67}}, "without_it_on_the_same_k_points": {"sizes_of_spin_moments_μB": {"V": 0.7}}, "list_of_orders": [{"order": "the ground state's order (spins opposed in all of the V–V pairs at 3.06 Å and none at 15.46 Å)", "energy_meV_per_magnetic_atom": -4.4}, {"order": "spins opposed in half of the V–V pairs at 3.06 Å and none at 15.46 Å", "energy_meV_per_magnetic_atom": -2.3}, {"order": "parallel spins (0.2 μB on V)", "energy_meV_per_magnetic_atom": 0}, {"order": "spins opposed in all of the V–V pairs at 3.06 Å and all at 15.46 Å", "energy_meV_per_magnetic_atom": 1.8}]}, "structure": {"cell": {"a": 3.055, "c": 15.477}, "sites": [["Ta", "1a", 0, 0, 0], ["Ta", "2g", 0, 0, 0.1964], ["Ta", "2g", 0, 0, 0.3927], ["V", "1d", 0.5, 0.5, 0.5], ["Mn", "2h", 0.5, 0.5, 0.0981], ["Mn", "2h", 0.5, 0.5, 0.2945]], "relaxed_in": "r²SCAN", "starting_structure": "a calculated one from the Alexandria database"}, "ground_state": {"method": "r²SCAN", "program": "dft", "energy_above_hull_meV_per_atom": 32}, "notes_on_the_results": {"notes": ["By their coarse meshes of k-points, the list's energies can be several meV off.", "Spins are opposed in all of the V–V pairs at 3.06 Å and in none at 4.32 Å. The spins form alternating (110) layers, 2.2 Å apart.", "This is the lowest state found from 21 collinear starts. The list's distances and energies, per V, are from rougher runs with fewer k-points, on the structure relaxed from parallel spins. With the two compared states relaxed and with the full k-points, this state lies 7.0 meV per V below parallel spins. The list leaves out further states, from +8.1 up."]}}